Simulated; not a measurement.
{"formula": "C17H16N2O5", "space_group": "Cc", "property": "Bader charges", "method": {"name": "r²SCAN+rVV10, with Bader's analysis of the density", "program": "our DFT code", "known_error": "In our tests on over 100 crystals, our DFT code's and VASP's mean charges of an element differed by 0.01 e in the median, and by about 0.3 e at most, in perchlorates, where our DFT code's match a calculation with all the electrons."}, "notes": ["Sites are numbered by element in the order of the structure's list, and are given only where an element's atoms differ by 0.05 e or more.", "A Bader charge is not an oxidation state: in a salt it's usually smaller, and in an alloy it also counts how the atoms share the space.", "Our own script averages the atoms' charges, and gives any maximum of the density on a bond between two like atoms of a non-metal or metalloid to those atoms."], "caution": "The crystal's structure or ground state is in some doubt; see the notes after the results.", "structure": {"cell": {"a": 17.337, "b": 11.55, "c": 7.499, "beta": 94.56}, "sites": [["C", "4a", 0, 0.0112, 0], ["C", "4a", 0.0005, 0.1169, 0.4758], ["C", "4a", 0.104, 0.3543, 0.1902], ["C", "4a", 0.1104, 0.472, 0.2267], ["C", "4a", 0.1664, 0.2837, 0.2417], ["C", "4a", 0.1764, 0.5206, 0.314], ["C", "4a", 0.1906, 0.1318, 0.8309], ["C", "4a", 0.2226, 0.1996, 0.7035], ["C", "4a", 0.234, 0.3306, 0.3262], ["C", "4a", 0.2384, 0.4492, 0.3624], ["C", "4a", 0.2376, 0.067, 0.9523], ["C", "4a", 0.302, 0.2535, 0.3783], ["C", "4a", 0.3031, 0.2048, 0.6969], ["C", "4a", 0.3174, 0.0718, 0.9447], ["C", "4a", 0.3507, 0.1407, 0.8193], ["C", "4a", 0.3726, 0.277, 0.2708], ["C", "4a", 0.4352, 0.3143, 0.4115], ["H", "4a", 0.0371, 0.1353, 0.3671], ["H", "4a", 0.026, 0.1591, 0.596], ["H", "4a", 0.0511, 0.3197, 0.1247], ["H", "4a", 0.1284, 0.1294, 0.8359], ["H", "4a", 0.1623, 0.1914, 0.2162], ["H", "4a", 0.1787, 0.3874, 0.8409], ["H", "4a", 0.185, 0.2492, 0.6098], ["H", "4a", 0.2122, 0.0137, 0.0512], ["H", "4a", 0.2908, 0.4846, 0.4296], ["H", "4a", 0.2843, 0.1628, 0.3636], ["H", "4a", 0.3611, 0.3432, 0.1688], ["H", "4a", 0.355, 0.0214, 0.0373], ["H", "4a", 0.3907, 0.1982, 0.2065], ["H", "4a", 0.4129, 0.143, 0.8153], ["H", "4a", 0.4432, 0.3487, 0.9368], ["H", "4a", 0.493, 0.2835, 0.3909], ["O", "4a", 0.051, 0.067, 0.079], ["O", "4a", 0.0499, 0.3503, 0.7161], ["O", "4a", 0.4155, 0.2667, 0.5715], ["O", "4a", 0.4361, 0.4397, 0.4156], ["O", "4a", 0.4938, 0.0083, 0.0669], ["N", "4a", 0.0468, 0.4519, 0.6665], ["N", "4a", 0.3319, 0.2774, 0.5667]], "relaxed_in": "r²SCAN+rVV10", "starting_structure": "a measured one from the Crystallography Open Database"}, "values": {"mean_charges_e": {"C": 0.19, "H": 0.08, "O": -0.83, "N": -0.14}, "charges_of_unlike_sites_e": {"C1": 1.61, "C2": -0.04, "C3": 0.0, "C4": 0.22, "C5": -0.02, "C6": 0.0, "C7": -0.03, "C8": -0.05, "C9": -0.03, "C10": -0.01, "C11": -0.05, "C12": 0.32, "C13": 0.33, "C14": -0.05, "C15": -0.03, "C16": 0.01, "C17": 0.97, "H1": 0.1, "H2": 0.06, "H3": 0.12, "H4": 0.06, "H5": 0.1, "H6": 0.12, "H7": 0.05, "H8": 0.07, "H9": 0.09, "H10": 0.06, "H11": 0.05, "H12": 0.07, "H13": 0.07, "H14": 0.08, "H15": 0.06, "H16": 0.11, "O1": -1.24, "O2": -0.51, "O3": -0.78, "O4": -1.14, "O5": -0.49, "N1": 0.35, "N2": -0.63}, "mean_basin_volumes_Å3": {"C": 9.9, "H": 6.2, "O": 15.8, "N": 9.2}}, "ground_state": {"method": "r²SCAN+rVV10", "program": "our DFT code", "energy_above_hull_meV_per_atom": 329, "magnetic_order": "none"}, "notes_on_the_results": {"notes": ["The basins leave out 2% of the cell, where the density is under 0.001 electrons per bohr³.", "The remaining notes are on the crystal's structure and ground state.", "Its volume ends 6% smaller than in the measured structure from which it began. The calculation leaves out thermal and zero-point expansion.", "In our tests on crystals of molecules, so narrow a gap in r²SCAN+rVV10 was typically 25 to 40% narrower than HSE06's, which may itself be too narrow."]}, "run_times": {"this_property": ["Our DFT code, r²SCAN+rVV10 single point with Bader charges (80 atoms, 60 k-points): 45 s on 16 vCPUs (AMD EPYC)."]}}